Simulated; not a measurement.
{"formula": "BaZn(TeO3)Cl2", "space_group": "Pnma", "property": "electric field gradients and quadrupole couplings", "method": {"name": "r²SCAN", "program": "dft", "known_error": "In our tests on 74 crystals, 83 quadrupole couplings of various elements lay typically 10% from the measured ones, and within 25% four times in five, though small ones can be far off."}, "notes": ["The gradients are for atoms at rest. Vzz is the tensor's principal value of largest size. A coupling is the size of eQVzz/h, for the isotope's tabulated quadrupole moment Q (Stone, IAEA, INDC(NDS)-0833, 2021). A site's number counts its element's sites in the structure's order.", "Spin–orbit coupling is left out, which can move the gradients at and beside Te. In our tests it moved some heavy elements' by next to nothing, and Bi's in Bi₂Se₃ by over half.", "The remaining notes are on the crystal's structure and ground state.", "The gap in r²SCAN is typically 20 to 30% too narrow, by our tests."], "caution": "Some of these results are doubtful; see the notes after them.", "structure": {"cell": {"a": 12.404, "b": 5.639, "c": 19.31}, "sites": [["Ba", "4c", 0.0559, 0.25, 0.2098], ["Ba", "4c", 0.167, 0.25, 0.6703], ["Zn", "4c", 0.0111, 0.25, 0.4062], ["Zn", "4c", 0.4299, 0.25, 0.5734], ["Te", "4c", 0.2253, 0.25, 0.0476], ["Te", "4c", 0.3604, 0.25, 0.8396], ["Cl", "4c", 0.0609, 0.25, 0.8437], ["Cl", "4c", 0.1214, 0.25, 0.4972], ["Cl", "4c", 0.3027, 0.25, 0.2611], ["Cl", "4c", 0.44, 0.25, 0.4582], ["O", "4c", 0.3403, 0.25, 0.7457], ["O", "4c", 0.3568, 0.25, 0.0931], ["O", "8d", 0.0352, 0.5063, 0.3389], ["O", "8d", 0.1691, 0.0068, 0.1034]], "relaxed_in": "r²SCAN", "starting_structure": "a calculated one from the Materials Project"}, "values": {"sites": {"Ba1": {"Vzz_1e21_V_per_m2": -6.51, "asymmetry": 0.47, "isotope": "137Ba", "quadrupole_coupling_size_MHz": 37.2, "highest_NQR_line_MHz": 19.2}, "Ba2": {"Vzz_1e21_V_per_m2": -13.7, "asymmetry": 0.51, "isotope": "137Ba", "quadrupole_coupling_size_MHz": 77.9, "highest_NQR_line_MHz": 40.6}, "Zn1": {"Vzz_1e21_V_per_m2": -1.54, "asymmetry": 0.83, "isotope": "67Zn", "quadrupole_coupling_size_MHz": 4.53, "highest_NQR_line_MHz": 1.23}, "Zn2": {"Vzz_1e21_V_per_m2": -1.87, "asymmetry": 0.01, "isotope": "67Zn", "quadrupole_coupling_size_MHz": 5.51, "highest_NQR_line_MHz": 1.65}, "Te1": {"Vzz_1e21_V_per_m2": -45.5, "asymmetry": 0.06}, "Te2": {"Vzz_1e21_V_per_m2": -47.2, "asymmetry": 0.27}, "Cl1": {"Vzz_1e21_V_per_m2": 10.9, "asymmetry": 0.12, "Vzz_axis": "towards a neighbouring Zn", "isotope": "35Cl", "quadrupole_coupling_size_MHz": 21.6, "highest_NQR_line_MHz": 10.8}, "Cl2": {"Vzz_1e21_V_per_m2": 11.1, "asymmetry": 0.09, "Vzz_axis": "towards a neighbouring Zn", "isotope": "35Cl", "quadrupole_coupling_size_MHz": 21.9, "highest_NQR_line_MHz": 10.9}, "Cl3": {"Vzz_1e21_V_per_m2": 2.3, "asymmetry": 0.75, "Vzz_axis": "at 16° to its shortest bond (to Ba)", "isotope": "35Cl", "quadrupole_coupling_size_MHz": 4.55, "highest_NQR_line_MHz": 2.48}, "Cl4": {"Vzz_1e21_V_per_m2": 11.3, "asymmetry": 0.16, "Vzz_axis": "along c (towards a neighbouring Zn)", "isotope": "35Cl", "quadrupole_coupling_size_MHz": 22.3, "highest_NQR_line_MHz": 11.2}, "O1": {"Vzz_1e21_V_per_m2": 11.4, "asymmetry": 0.19, "isotope": "17O", "quadrupole_coupling_size_MHz": 7.03, "highest_NQR_line_MHz": 2.1}, "O2": {"Vzz_1e21_V_per_m2": 12.3, "asymmetry": 0.01, "isotope": "17O", "quadrupole_coupling_size_MHz": 7.6, "highest_NQR_line_MHz": 2.28}, "O3": {"Vzz_1e21_V_per_m2": 9.75, "asymmetry": 0.31, "isotope": "17O", "quadrupole_coupling_size_MHz": 6.03, "highest_NQR_line_MHz": 1.78}, "O4": {"Vzz_1e21_V_per_m2": 10.5, "asymmetry": 0.26, "isotope": "17O", "quadrupole_coupling_size_MHz": 6.48, "highest_NQR_line_MHz": 1.92}}}, "ground_state": {"method": "r²SCAN", "program": "dft", "energy_above_hull_meV_per_atom": 0, "magnetic_order": "none"}, "notes_on_the_results": {"notes": ["By Löwdin's projections, Cl1's p orbital along the axis of Vzz holds 1.79 electrons, and the two across it 1.90 each on average; Cl2's p orbital along the axis of Vzz holds 1.78 electrons, and the two across it 1.94 each on average; Cl4's p orbital along the axis of Vzz holds 1.78 electrons, and the two across it 1.95 each on average. These counts move charge from anions to cations, so they compare only between sites with like neighbours, and to about 0.03 electron. In our tests an imbalance of under 0.2 electron followed the gradient poorly.", "Where the asymmetry is near 1, Vzz's sign and axis say little."]}, "run_times": {"this_property": ["r²SCAN single point with electric field gradients (64 atoms, 36 k-points): 42 s on 16 vCPUs (AMD EPYC).", "r²SCAN single point (64 atoms, 36 k-points): 2.4 min on 16 vCPUs (Intel Xeon).", "Together these used 49 vCPU-minutes."]}}